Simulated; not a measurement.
{"formula": "C10H10N4O4S2", "space_group": "P2_1/c", "property": "Bader charges", "method": {"name": "r²SCAN+rVV10, with Bader's analysis of the density", "program": "our DFT code", "known_error": "In our tests on over 100 crystals, our DFT code's and VASP's mean charges of an element differed by 0.01 e in the median, and by about 0.3 e at most, in perchlorates, where our DFT code's match a calculation with all the electrons."}, "notes": ["Sites are numbered by element in the order of the structure's list, and are given only where an element's atoms differ by 0.05 e or more.", "A Bader charge is not an oxidation state: in a salt it's usually smaller, and in an alloy it also counts how the atoms share the space.", "Our own script averages the atoms' charges, and gives any maximum of the density on a bond between two like atoms of a non-metal or metalloid to those atoms.", "The remaining notes are on the crystal's structure and ground state.", "In a crystal of molecules, the gap in r²SCAN+rVV10 was typically 35 to 45% narrower than by G₀W₀ in our tests."], "values": {"mean_charges_e": {"C": 0.6, "H": 0.38, "O": -1.28, "N": -1.35, "S": 0.37}, "charges_of_unlike_sites_e": {"C1": 0.46, "C2": -0.04, "C3": -0.21, "C4": 1.08, "C5": 1.72, "H1": 0.07, "H2": 0.18, "H3": 0.57, "H4": 0.52, "H5": 0.54}, "mean_basin_volumes_Å3": {"C": 8.1, "H": 3.6, "O": 16.1, "N": 14.7, "S": 23.8}}, "structure": {"cell": {"a": 5.262, "b": 7.823, "c": 14.112, "beta": 98.82}, "sites": [["C", "4e", 0.0193, 0.0149, 0.4513], ["C", "4e", 0.0994, 0.0312, 0.9813], ["C", "4e", 0.1127, 0.6249, 0.1122], ["C", "4e", 0.237, 0.5243, 0.8252], ["C", "4e", 0.3079, 0.135, 0.0369], ["H", "4e", 0.1138, 0.0109, 0.9063], ["H", "4e", 0.2703, 0.707, 0.1012], ["H", "4e", 0.3452, 0.6612, 0.9531], ["H", "4e", 0.4192, 0.5368, 0.7109], ["H", "4e", 0.4745, 0.1866, 0.6923], ["O", "4e", 0.3279, 0.1406, 0.1274], ["O", "4e", 0.4532, 0.215, 0.9887], ["N", "4e", 0.2144, 0.5702, 0.9146], ["N", "4e", 0.4047, 0.5919, 0.7754], ["S", "4e", 0.0099, 0.1284, 0.2812]], "relaxed_in": "r²SCAN+rVV10", "starting_structure": "a measured one from the Crystallography Open Database"}, "ground_state": {"method": "r²SCAN+rVV10", "program": "our DFT code", "energy_above_hull_meV_per_atom": 183, "magnetic_order": "none"}, "run_times": {"this_property": ["Our DFT code, r²SCAN+rVV10 single point with Bader charges (60 atoms, 72 k-points): 31 s on 16 vCPUs (AMD EPYC)."]}}